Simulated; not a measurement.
{"formula": "Ag3Sn4", "space_group": "C2/m", "property": "plasma frequency and Fermi velocity", "method": {"name": "r²SCAN", "program": "The DFT code and BoltzTraP2 26.3.1", "known_error": "In our tests on 28 metals, its plasma frequencies missed the measured ones by 13% in the median and were mostly too high, most of all in the magnets Fe and FeSn, at 1.7 and 2.6 times the measured."}, "notes": ["BoltzTraP2 interpolated the bands from 2625 irreducible k-points. The sums over the Fermi surface are at 300 K, without spin–orbit coupling. The plasma frequency is Drude's, unscreened. All electrons are taken to have one mean free path λ, which isn't calculated. Correlations that make electrons heavier are left out.", "The remaining notes are on the crystal's structure and ground state.", "r²SCAN puts grey tin, the reference for Sn, about 0.1 eV per atom too far below white tin, the metal (against the real difference in Mehl et al., arXiv:2010.07168). So a metal's formation energy can be about 0.1 eV too high for each Sn atom, as our fit to measured intermetallics also finds, with a wide scatter. That changes its energy above the hull only where elemental Sn is a competing phase."], "structure": {"cell": {"a": 7.772, "b": 4.545, "c": 9.907, "beta": 105.33}, "sites": [["Ag", "2a", 0, 0, 0], ["Ag", "4i", 0.0952, 0, 0.2896], ["Sn", "4i", 0.2012, 0, 0.5952], ["Sn", "4i", 0.3801, 0, 0.1353]], "relaxed_in": "r²SCAN", "starting_structure": "a calculated one from the Alexandria database"}, "values": {"plasma_frequency_eV": 6.98, "rms_fermi_velocity_1e5_m_per_s": 10.6, "resistivity_times_mean_free_path_1e-16_ohm_m2": 11.3, "lowest_plasma_frequency_eV": 6.71, "highest_plasma_frequency_eV": 7.12, "resistivity_times_mean_free_path_along_best_axis_1e-16_ohm_m2": 10.9, "resistivity_times_mean_free_path_along_worst_axis_1e-16_ohm_m2": 12.3}, "ground_state": {"method": "r²SCAN", "program": "dft", "energy_above_hull_meV_per_atom": 112, "magnetic_order": "none"}, "notes_on_the_results": {"notes": ["The plasma frequency is 7.12 eV at 3° from a, 7.10 along b and 6.71 at 3° from the normal to the ab plane, with a root mean square of 6.98. On their own k-mesh, these sums have 0.40 states per eV and atom at the Fermi level.", "The resistivity times λ is 12.3 × 10⁻¹⁶ Ω m² at 2° from the normal to the ab plane and 10.9 across that direction, with a harmonic mean of 11.3.", "The remaining notes are on the crystal's structure and ground state.", "The crystal's structure is within 0.1 Å of space group R-3m."]}, "run_times": {"this_property": ["r²SCAN single point with band energies, 8 runs (7 atoms, 288 k-points): from 6 s (bands at 116 k-points) to 30 s (bands at 320 k-points) on 16 vCPUs, summing to 2.2 min.", "BoltzTraP2, band interpolation and Boltzmann transport, 4 runs (7 atoms, 6 bands): from 13 s (116 irreducible k-points) to 47 s (2,625 irreducible k-points) on 4 vCPUs (AMD EPYC), summing to 90 s.", "Together these used 42 vCPU-minutes."]}}